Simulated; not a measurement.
{"formula": "CaCu2In3", "space_group": "P6/mmm", "property": "electric field gradients and quadrupole couplings", "method": {"name": "r²SCAN", "program": "dft", "known_error": "In our tests on 74 crystals, 83 quadrupole couplings of various elements lay typically 10% from the measured ones, and within 25% four times in five, though small ones can be far off."}, "notes": ["The gradients are for atoms at rest. Vzz is the tensor's principal value of largest size. A coupling is the size of eQVzz/h, for the isotope's tabulated quadrupole moment Q (Stone, IAEA, INDC(NDS)-0833, 2021).", "Spin–orbit coupling is left out, which can move the gradients at and beside In. In our tests it moved some heavy elements' by next to nothing, and Bi's in Bi₂Se₃ by over half."], "caution": "Some of these results are doubtful; see the notes after them.", "structure": {"cell": {"a": 5.875, "c": 4.244}, "sites": [["Ca", "1a", 0, 0, 0], ["Cu", "2c", "1/3", "2/3", 0], ["In", "3g", 0.5, 0, 0.5]], "relaxed_in": "r²SCAN", "starting_structure": "a calculated one from the Alexandria database"}, "values": {"sites": {"Ca": {"Vzz_1e21_V_per_m2": 1.1, "asymmetry": 0.0, "isotope": "43Ca", "quadrupole_coupling_size_MHz": 1.09, "highest_NQR_line_MHz": 0.233}, "Cu": {"Vzz_1e21_V_per_m2": -0.53, "asymmetry": 0.0, "Vzz_axis": "along c", "isotope": "63Cu", "quadrupole_coupling_size_MHz": 2.85, "highest_NQR_line_MHz": 1.42}, "In": {"Vzz_1e21_V_per_m2": -8.14, "asymmetry": 0.07, "isotope": "115In", "quadrupole_coupling_size_MHz": 152, "highest_NQR_line_MHz": 25.3}}}, "ground_state": {"method": "r²SCAN", "program": "dft", "energy_above_hull_meV_per_atom": 117, "magnetic_order": "none"}, "notes_on_the_results": {"notes": ["At Cu, a coarser mesh of k-points changes the gradient by 19%.", "By Löwdin's projections, Cu's d orbitals hold 9.77 electrons, and dxy + dx²−y² − (dxz + dyz)/2 − dz² is +0.05, with z along the axis of Vzz. These counts move charge from anions to cations, so they compare only between sites with like neighbours, and to about 0.03 electron. A positive imbalance makes Vzz more positive, but uneven p orbitals, which aren't counted, often outweigh it.", "At Ca and In, a coarser mesh of k-points may change the gradient by up to a quarter, or by 0.04 × 10²¹ V/m² where it is small."]}, "run_times": {"this_property": ["r²SCAN single point with electric field gradients, 2 runs (6 atoms): 16 s (1,815 k-points) and 28 s (3,724 k-points) on 4 vCPUs (Intel Xeon).", "r²SCAN single point (6 atoms, 972 k-points): 20 s on 4 vCPUs (Intel Xeon).", "Together these used 4.3 vCPU-minutes."]}}